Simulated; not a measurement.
{"formula": "C12H13N5O2", "space_group": "P-1", "property": "Bader charges", "method": {"name": "r²SCAN+rVV10, with Bader's analysis of the density", "program": "our DFT code", "known_error": "In our tests on over 100 crystals, our DFT code's and VASP's mean charges of an element differed by 0.01 e in the median, and by about 0.3 e at most, in perchlorates, where our DFT code's match a calculation with all the electrons."}, "notes": ["Sites are numbered by element in the order of the structure's list, and are given only where an element's atoms differ by 0.05 e or more.", "A Bader charge is not an oxidation state: in a salt it's usually smaller, and in an alloy it also counts how the atoms share the space.", "Our own script averages the atoms' charges, and gives any maximum of the density on a bond between two like atoms of a non-metal or metalloid to those atoms."], "caution": "The crystal's structure or ground state is in some doubt; see the notes after the results.", "values": {"mean_charges_e": {"C": 0.45, "H": 0.15, "O": -0.88, "N": -1.13}, "charges_of_unlike_sites_e": {"C1": 0.53, "C2": 1.7, "C3": 1.33, "C4": -0.02, "C5": 1.18, "C6": -0.04, "C7": -0.01, "C8": 0.42, "C9": -0.02, "C10": -0.02, "C11": 0.36, "C12": -0.04, "H1": 0.02, "H2": 0.52, "H3": 0.02, "H4": 0.04, "H5": 0.04, "H6": 0.44, "H7": 0.14, "H8": 0.52, "H9": 0.1, "H10": 0.04, "H11": 0.01, "H12": 0.04, "H13": 0.08, "O1": -1.16, "O2": -0.6, "N1": -1.3, "N2": -0.38, "N3": -1.29, "N4": -1.3, "N5": -1.36}, "mean_basin_volumes_Å3": {"C": 8.7, "H": 5.8, "O": 15.0, "N": 14.6}}, "structure": {"cell": {"a": 6.826, "b": 7.412, "c": 12.147, "alpha": 104.84, "beta": 93.66, "gamma": 103.17}, "sites": [["C", "2i", 0.0502, 0.2035, 0.3271], ["C", "2i", 0.0746, 0.1507, 0.6429], ["C", "2i", 0.125, 0.8522, 0.6178], ["C", "2i", 0.1286, 0.3239, 0.9663], ["C", "2i", 0.1519, 0.052, 0.286], ["C", "2i", 0.2541, 0.0214, 0.9089], ["C", "2i", 0.2775, 0.2165, 0.9157], ["C", "2i", 0.3934, 0.7691, 0.5201], ["C", "2i", 0.392, 0.9231, 0.8617], ["C", "2i", 0.4143, 0.7872, 0.1745], ["C", "2i", 0.4408, 0.9823, 0.1811], ["C", "2i", 0.4455, 0.3083, 0.8733], ["H", "2i", -0.0276, 0.2378, 0.9383], ["H", "2i", 0.0573, 0.4277, 0.6477], ["H", "2i", 0.1435, 0.4565, 0.9406], ["H", "2i", 0.1529, 0.3647, 0.0603], ["H", "2i", 0.1245, 0.9445, 0.9402], ["H", "2i", 0.2627, 0.3508, 0.5884], ["H", "2i", 0.289, 0.7115, 0.2084], ["H", "2i", 0.3397, 0.2356, 0.2263], ["H", "2i", 0.3385, 0.7763, 0.4355], ["H", "2i", 0.3703, 0.7713, 0.8569], ["H", "2i", 0.4668, 0.6512, 0.5118], ["H", "2i", 0.4674, 0.4593, 0.8764], ["H", "2i", 0.4968, 0.9054, 0.5683], ["O", "2i", 0.2247, 0.719, 0.5817], ["O", "2i", 0.2553, 0.4365, 0.2701], ["N", "2i", 0.0906, 0.8798, 0.3037], ["N", "2i", 0.0994, 0.3842, 0.318], ["N", "2i", 0.1374, 0.3245, 0.6268], ["N", "2i", 0.1863, 0.0229, 0.6025], ["N", "2i", 0.3104, 0.0937, 0.2286]], "relaxed_in": "r²SCAN+rVV10", "starting_structure": "a measured one from the Crystallography Open Database"}, "ground_state": {"method": "r²SCAN+rVV10", "program": "our DFT code", "energy_above_hull_meV_per_atom": 247, "magnetic_order": "none"}, "notes_on_the_results": {"notes": ["The remaining notes are on the crystal's structure and ground state.", "In our tests on crystals of molecules, so narrow a gap in r²SCAN+rVV10 was typically 25 to 40% narrower than HSE06's, which may itself be too narrow."]}, "run_times": {"this_property": ["Our DFT code, r²SCAN+rVV10 single point with Bader charges (64 atoms, 90 k-points): 50 s on 16 vCPUs (Intel Xeon)."]}}